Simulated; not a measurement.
{"formula": "YBi2WO8", "space_group": "Cmmm", "property": "plasma frequency and Fermi velocity", "method": {"name": "r²SCAN", "program": "The DFT code and BoltzTraP2 26.3.1", "known_error": "In our tests on 28 metals, its plasma frequencies missed the measured ones by 13% in the median and were mostly too high, most of all in the magnets Fe and FeSn, at 1.7 and 2.6 times the measured."}, "notes": ["BoltzTraP2 interpolated the bands from 200 irreducible k-points. The sums over the Fermi surface are at 300 K, without spin–orbit coupling. The plasma frequency is Drude's, unscreened. All electrons are taken to have one mean free path λ, which isn't calculated. Correlations that make electrons heavier are left out."], "structure": {"cell": {"a": 7.175, "b": 7.209, "c": 6.746}, "sites": [["Y", "2a", 0, 0, 0], ["Bi", "4l", 0, 0.5, 0.2543], ["W", "2d", 0, 0, 0.5], ["O", "4i", 0, 0.3106, 0], ["O", "4j", 0, 0.2642, 0.5], ["O", "8o", 0.1793, 0, 0.2845]], "relaxed_in": "r²SCAN", "starting_structure": "a calculated one from the Alexandria database"}, "values": {"plasma_frequency_eV": 1.67, "rms_fermi_velocity_1e5_m_per_s": 2.33, "resistivity_times_mean_free_path_1e-16_ohm_m2": 43.3, "lowest_plasma_frequency_eV": 1.46, "highest_plasma_frequency_eV": 1.94, "resistivity_times_mean_free_path_along_best_axis_1e-16_ohm_m2": 34.9, "resistivity_times_mean_free_path_along_worst_axis_1e-16_ohm_m2": 55.6}, "ground_state": {"method": "r²SCAN", "program": "dft", "energy_above_hull_meV_per_atom": 144, "magnetic_order": "none"}, "notes_on_the_results": {"notes": ["The plasma frequency is 1.94 eV along a, 1.58 along c and 1.46 along b, with a root mean square of 1.67. On their own k-mesh, these sums have 0.29 states per eV and atom at the Fermi level.", "The resistivity times λ is 34.9 × 10⁻¹⁶ Ω m² along a, 44.3 along c and 55.6 along b, with a harmonic mean of 43.3.", "The remaining notes are on the crystal's structure and ground state.", "The ground state's Fermi level lies about 0.4 eV below a gap of about 1.5 eV, with 1 hole between them for every 12 atoms."]}, "run_times": {"this_property": ["r²SCAN single point with band energies, 3 runs (12 atoms, 256 k-points): from 8 s (bands at 93 k-points) to 12 s (bands at 320 k-points) on 16 vCPUs (AMD EPYC), summing to 29 s.", "BoltzTraP2, band interpolation and Boltzmann transport, 2 runs (12 atoms, 2 bands): 2 s (93 irreducible k-points) and 2 s (200 irreducible k-points) on 4 vCPUs (AMD EPYC).", "Together these used 8.0 vCPU-minutes."]}}